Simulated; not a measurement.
{"formula": "C14H9Cu2N5S2", "space_group": "P2_1", "property": "band gap", "method": {"name": "HSE06, without phonons or spin–orbit coupling, but for the values that name the coupling", "program": "dft", "known_error": "In our tests on 80 compounds of Cu or Ag, HSE06 missed the measured gap by 0.35 eV on average, and was usually too narrow."}, "notes": ["Coordinates of k are in the reciprocal axes of the conventional cell."], "values": {"band_gap_eV": 2.37, "gap_type": "indirect", "valence_top_at": "zone-boundary point k = (0.5, 0, 0)", "conduction_bottom_at": "Γ", "least_direct_gap_eV": 2.5, "least_direct_gap_at": "zone-boundary point k = (0.5, 0, 0)", "band_gap_with_spin_orbit_eV": 2.36}, "structure": {"cell": {"a": 5.855, "b": 13.924, "c": 8.477, "beta": 94.64}, "sites": [["Cu", "2a", 0.0164, 0, 0.1201], ["Cu", "2a", 0.3069, 0.737, 0.9309], ["C", "2a", 0.0067, 0.7792, 0.6485], ["C", "2a", 0.0274, 0.2736, 0.5174], ["C", "2a", 0.1252, 0.0248, 0.457], ["C", "2a", 0.1512, 0.3286, 0.2669], ["C", "2a", 0.2083, 0.1794, 0.9544], ["C", "2a", 0.2127, 0.3156, 0.604], ["C", "2a", 0.2475, 0.0511, 0.5968], ["C", "2a", 0.2827, 0.692, 0.5691], ["C", "2a", 0.336, 0.3713, 0.3523], ["C", "2a", 0.3663, 0.3653, 0.5181], ["C", "2a", 0.388, 0.0985, 0.3085], ["C", "2a", 0.4434, 0.1063, 0.5908], ["C", "2a", 0.4769, 0.4347, 0.9476], ["C", "2a", 0.4836, 0.6318, 0.5567], ["N", "2a", 0.15, 0.7188, 0.437], ["N", "2a", 0.1942, 0.0476, 0.314], ["N", "2a", 0.2026, 0.7284, 0.6997], ["N", "2a", 0.2883, 0.4569, 0.9069], ["N", "2a", 0.4, 0.2047, 0.9716], ["H", "2a", -0.0328, 0.9843, 0.4571], ["H", "2a", 0.1352, 0.3323, 0.1391], ["H", "2a", 0.1632, 0.6954, 0.3244], ["H", "2a", 0.1873, 0.0295, 0.709], ["H", "2a", 0.2364, 0.3103, 0.7314], ["H", "2a", 0.4625, 0.4086, 0.2887], ["H", "2a", 0.4429, 0.1135, 0.1926], ["H", "2a", 0.5137, 0.3993, 0.5807], ["H", "2a", 0.4661, 0.6296, 0.2993], ["S", "2a", 0.056, 0.6393, 0.0611], ["S", "2a", 0.2603, 0.903, 0.9908]], "relaxed_in": "r²SCAN+rVV10", "starting_structure": "a measured one from the Crystallography Open Database"}, "ground_state": {"method": "r²SCAN+rVV10", "program": "dft", "energy_above_hull_meV_per_atom": 214, "band_gap_eV": 1.3, "magnetic_order": "none"}, "notes_on_the_results": {"notes": ["The gap with spin–orbit coupling is HSE06's, less the 0.01 eV that the coupling takes from the gap in r²SCAN on this structure.", "The remaining notes are on the crystal's structure and ground state.", "Its volume ends 5% smaller than in the measured structure from which it began. The calculation leaves out thermal and zero-point expansion."]}, "run_times": {"this_property": ["HSE06 single point with band energies (64 atoms, 16 k-points, bands at 4 k-points): 57 s on 32 vCPUs (AMD EPYC).", "r²SCAN single point, 2 runs (64 atoms): 19 s (18 k-points) and 30 s (60 k-points) on 16 vCPUs (AMD EPYC).", "r²SCAN single point with band energies, 2 runs (64 atoms, 18 k-points): 43 s (bands at 35 k-points) and 45 s (bands at 47 k-points) on 16 vCPUs (AMD EPYC).", "r²SCAN+SOC single point with band energies (64 atoms, 18 k-points, with a search for the band edges over many further k-points): 4.8 min on 16 vCPUs (AMD EPYC).", "Together these used 2.4 vCPU-hours.", "Of these, the runs added for a study of the band edges with spin–orbit coupling (methods run: r²SCAN, r²SCAN+SOC) used 1.9 vCPU-hours.", "A calculation may also rest on runs that weren't added for it."]}}